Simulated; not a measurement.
{"formula": "Ca3Au4Zn2In2", "space_group": "P-3m1", "property": "relaxed structure and formation energy", "method": {"name": "r²SCAN", "program": "dft", "known_error": "On alloys and other crystals with few anions or none in our tests, it missed measured formation enthalpies by 0.05 eV per atom and volumes by 1.5% on average. Its competing phases and elements may have used any of our builds. Put on one zero, their energies agreed within 0.13 meV per atom in nine of ten, but about one magnetic run in fifty ended in another state."}, "notes": ["A learned potential took the relaxation's first steps, and DFT finished it. No distortion of lower symmetry was looked for, except any that an order of spins or orbitals brings, so the crystal may be unstable against one.", "The values with spin–orbit coupling rest on a further run, with no atom moved. All the others leave it out.", "The hull is built from a list of measured and predicted phases of these elements, in the same method. Most of those were relaxed by a learned potential and then loosely by DFT, which in a few left the potential's cell as it was.", "In our tests the cohesive energies of 22 transition metals missed by 0.4 eV per atom on average, and a compound carries its elements' errors in proportion.", "The states at the Fermi level are averaged over about 0.1 eV.", "A label such as Ca1 counts that element's sites, in the structure's order.", "The formation energy is relative to fcc Ca, fcc Au, hcp Zn and tetragonal In.", "Our list of phases has no other structure of this formula, so none was compared."], "values": {"formation_energy_eV_per_atom": -0.599, "energy_above_hull_meV_per_atom": 67, "cohesive_energy_eV_per_atom": 3.12, "band_gap_eV": 0.0, "states_at_fermi_level_per_eV_per_atom": 0.41, "unenhanced_sommerfeld_coefficient_mJ_per_K2_per_mol_of_atoms": 0.97, "density_g_per_cm3": 8.35, "volume_Å3_per_atom": 22.94, "magnetic_order": "none", "formation_energy_with_spin_orbit_eV_per_atom": -0.607, "band_gap_with_spin_orbit_eV": 0.0, "states_at_fermi_level_with_spin_orbit_per_eV_per_atom": 0.43, "dimensions_of_bonding": 3, "is_polar": false, "nearest_neighbours_Å": {"Au–Zn": 2.66, "Au–In": 2.8, "Ca–Au": 2.99}, "neighbours": {"Ca1": "6 Au at 3.20 Å, 6 Zn at 3.34 Å and 2 Ca at 3.65 Å", "Ca2": "6 Au (3 at 2.99 and 3 at 3.24 Å), 3 Zn at 3.11 Å, 3 In at 3.50 Å and 1 Ca at 3.65 Å", "Au1": "3 Zn at 2.66 Å and 6 Ca (3 at 3.20 and 3 at 3.24 Å)", "Au2": "4 In (3 at 2.80 and 1 at 2.81 Å), 3 Ca at 2.99 Å and 1 Zn at 3.01 Å", "Zn": "4 Au (3 at 2.66 and 1 at 3.01 Å) and 6 Ca (3 at 3.11 and 3 at 3.34 Å)", "In": "4 Au (3 at 2.80 and 1 at 2.81 Å), 3 In at 3.27 Å and 3 Ca at 3.50 Å"}, "lowest_mixture_of_other_formulas": [{"formula": "CaAuIn", "space_group": "Pnma", "share_of_atoms": 0.545, "formation_energy_eV_per_atom": -0.765, "structure_is_from": "the Materials Project"}, {"formula": "CaAu2Zn2", "space_group": "I4/mmm", "share_of_atoms": 0.455, "formation_energy_eV_per_atom": -0.547, "structure_is_from": "OQMD"}], "energy_above_that_mixture_meV_per_atom": 67}, "structure": {"cell": {"a": 4.597, "c": 13.793}, "sites": [["Ca", "1a", 0, 0, 0], ["Ca", "2c", 0, 0, 0.265], ["Au", "2d", "1/3", "2/3", 0.1303], ["Au", "2d", "1/3", "2/3", 0.6344], ["Zn", "2d", "1/3", "2/3", 0.8525], ["In", "2d", "1/3", "2/3", 0.4306]], "relaxed_in": "r²SCAN", "before_relaxation": {"source": "a calculated one from the Alexandria database", "space_group": "P-3m1", "cell": {"a": 4.652, "c": 13.886}, "sites": [["Ca", "1a", 0, 0, 0], ["Ca", "2c", 0, 0, 0.2637], ["Au", "2d", "1/3", "2/3", 0.1293], ["Au", "2d", "1/3", "2/3", 0.6353], ["Zn", "2d", "1/3", "2/3", 0.856], ["In", "2d", "1/3", "2/3", 0.4293]]}}, "notes_on_the_results": {"notes": ["No lower state came from starting with parallel spins."]}, "run_times": {"relaxation_and_ground_state": ["The learned potential PET-MAD, first guess at the structure, which DFT may not use (11 atoms): 19 s on 4 vCPUs (AMD EPYC).", "r²SCAN single point, 5 runs (11 atoms): from 15 s (144 k-points, light settings) to 32 s (144 k-points, spin-polarised, light settings) on 4 vCPUs (Intel Xeon), summing to 2.0 min.", "r²SCAN relaxation (11 atoms, 192 k-points, 5 steps): 11 s on 16 vCPUs (Intel Xeon).", "r²SCAN single point with band energies (11 atoms, 225 k-points, bands at 127 k-points): 18 s on 16 vCPUs (Intel Xeon).", "r²SCAN single point with density of states (11 atoms, 144 k-points, 1,152-point k-mesh for the density of states): 21 s on 16 vCPUs (Intel Xeon).", "r²SCAN+SOC single point with density of states (11 atoms, 144 k-points, 1,152-point k-mesh for the density of states): 24 s on 16 vCPUs (AMD EPYC).", "Together these used 29 vCPU-minutes."]}}